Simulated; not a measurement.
{"molecule": "Pt(CO)2(NMe3)", "what": "How dicarbonyl(trimethylamine)platinum ionises, takes up an electron and breaks into ions, in the gas", "formula": "C5H9NO2Pt", "ligands": {"CO": "carbonyl", "NMe3": "trimethylamine"}, "about": "Each species is calculated as one molecule in vacuum, in its lowest form found. Molecules are chosen to fill series, and some have never been made.", "series": ["The ions of Pt(CO)2L (L neutral), in the gas", "Ions by the loss of CO from Pt(CO)2L (L neutral), in the gas", "Ions by the loss of L from Pt(CO)2L (L neutral), in the gas"], "method": {"program": "PySCF 2.15.1, with density fitting. Our own code converges most of its orbitals, by direct minimisation, moves the atoms, and does some of its sums in a faster order.", "structures": "Relaxed in ωB97X-D3(BJ) and def2-TZVP (def2-SVP on C and H past 12 atoms), with core potentials beyond Kr, and with diffuse s and p functions for an anion. Differences of its forces gave the harmonic vibrations. Hirshfeld's charges and spins rest on spherical, spin-restricted Hartree–Fock atoms in their ground configurations, with fractional fillings.", "search": "A neutral's shapes, conformers and spins were searched with the learned potential OrbMol-v2, and then with DFT. Each ion was relaxed in its likely spins, first in def2-SVP, from the neutral's structure, from forms that the potential proposed and, with up to 8 atoms, from stretched and bent ones. It's the lowest form that any start reached, even if its bonds changed. Other isomers weren't searched for, and may lie lower.", "energies": "Differences of single points on those structures, with all electrons and scalar relativity (X2C), in x2c-TZVPPall with diffuse s, p and d functions (on H, x2c-TZVPall with a diffuse s). Each electronic state is the lowest found in ωB97X-D3(BJ), and the other methods start from it. Open shells are unrestricted, and so is a singlet where that was found to lower it. The main method is ωB97M-V, whose VV10 term is added after convergence, and B2GP-PLYP is a double hybrid. Each species has the spin that is lowest in ωB97M-V, unless all three other functionals put another lower. PBE0, and r²SCAN more so, tend to spread a hole or an extra electron too widely, which makes such ions too stable. An anion counts only if it holds its electron, in ωB97M-V and at its own structure, since the energy of one that doesn't depends on the basis.", "shared_terms": "Every method's value includes the same spin–orbit shift, from two-component X2C with Boettger's screening, in a split-valence basis, with 30% exact and 70% non-collinear Slater exchange, whose spin part is scaled where a transition metal's spin would otherwise change. In tests that scaling itself lowered a state by up to 0.14 eV (2% of an ionisation energy), and which states had it isn't recorded. The shift can also miss much of a degenerate level's lowering, which matters most in small radicals of heavy metals. Adiabatic values and thresholds are for 0 K, with the same unscaled zero-point energies. Vertical ones have none. An affinity is positive where the anion lies below the neutral.", "neutrals_whose_search_was_refined_in_PBE0-D3(BJ)_in_dft": ["Pt(CO)2(NMe3)", "CO", "Pt(CO)2", "NMe3"]}, "checks_against_measurements": ["On 24 measured vertical ionisation energies of transition metals' compounds (d⁰ and d¹⁰ halides and oxides, metallocenes and two carbonyls), ωB97M-V is off by a mean of 0.22 eV (2.3%), which passes the limit of 5% that was set beforehand, as do its trends. It had no case like this one, so this counts as unchecked.", "On 23 measured adiabatic ionisation energies of transition metals' compounds (small oxides, carbonyls, Cp compounds and three monofluorides), ωB97M-V is off by a mean of 0.22 eV (2.9%), which passes the limit of 5% that was set beforehand, as do its trends. It had no case like this one, so this counts as unchecked.", "On 36 measured adiabatic electron affinities of transition metals' compounds (mostly oxides and carbonyls, with only two halides), ωB97M-V is off by a mean of 0.20 eV (9.8%), which passes the limit of 12% that was set beforehand, as do its trends. It had no case like this one, so this counts as unchecked.", "On 14 measured vertical detachment energies (two thirds of them of metal halides' closed-shell anions), ωB97M-V is off by a mean of 0.13 eV (2.7%), but that is too few to judge. It gave no value for 1 more. Its mean signed error is -2.0%, and its largest is 0.22 eV. Its differences between related molecules are 17% off, and 5 of the 5 that are clearly not zero have the right sign. The other methods' mean errors are PBE0-D3(BJ) 11.1% on 14, r²SCAN-D4 15.0% on 14, B2GP-PLYP-D3(BJ) 5.4% on 14, CCSD(T) 1.2% on 14.", "On 16 measured thresholds of dissociative ionisation (of halomethanes, three hydrides and three carbonyls), ωB97M-V is off by a mean of 0.25 eV (2.1%), which passes the limit of 3% that was set beforehand, as do its trends. It had no case like this one, so this counts as unchecked.", "Vertical affinities and the other thresholds have no check of their own."], "check_of_the_search": "120 of these molecules, of up to 25 atoms, were drawn at random and calculated again from other starts, with twice the search. Of 63 main-group ones, 59 kept their ionisation energies and adiabatic affinity within 0.05 eV (about 0.5% of an ionisation energy), and in 1 a value changed by over 0.2 eV or only one search found the ion. Of 57 with a transition metal, 54 kept their ionisation energies and adiabatic affinity within 0.05 eV (about 0.5% of an ionisation energy), and in none a value changed by over 0.2 eV or only one search found the ion.", "check_in_a_second_code": "Psi4 1.11 repeated ωB97M-V's single points for 56 small molecules drawn at random, from its own first guess and with no search for the electronic state. Of 99 adiabatic ionisation energies and affinities, 88 agree within 0.02 eV (about 0.2% of an ionisation energy, or 1% of an affinity), and 9 differ by over 0.1 eV. In 8 of those Psi4's total energies are the higher, as they would be if it stopped in a higher state. The median difference is 0.3 meV. ", "doubts": ["Some of these results are doubtful; see the notes after them."], "ionisation": {"vertical_ionisation_energy": {"eV": {"ωB97M-V": 7.99, "PBE0-D3(BJ)": 7.93, "r²SCAN-D4": 7.87, "B2GP-PLYP-D3(BJ)": 8.18}, "agreement": "They agree on its sign, and span 0.31 eV (4% of ωB97M-V's).", "of_which_eV": {"spin–orbit": -0.08}}, "adiabatic_ionisation_energy": {"eV": {"ωB97M-V": 7.02, "PBE0-D3(BJ)": 7.14, "r²SCAN-D4": 7.24, "B2GP-PLYP-D3(BJ)": 7.3}, "agreement": "They agree on its sign, and span 0.28 eV (4% of ωB97M-V's).", "of_which_eV": {"zero-point": 0.02, "spin–orbit": -0.01}}, "the_ion's_relaxation_from_the_neutral's_structure_in_ωB97M-V_eV": -1.05, "the_orbital_that_is_emptied_in_ωB97M-V": {"percent_on": {"Pt 5d": 42, "N 2p": 21, "C 2p": 11, "O 2p": 10, "H 1s": 5}, "rms_radius_Å": 2.0, "without_that_electron_it_is_a": "doublet"}}, "attachment": {"adiabatic_electron_affinity": {"the_ion_is": "loosely held pieces", "eV": {"ωB97M-V": 0.46, "PBE0-D3(BJ)": 0.67, "r²SCAN-D4": 0.69, "B2GP-PLYP-D3(BJ)": 0.38}, "agreement": "They agree on its sign, and span 0.31 eV (67% of ωB97M-V's).", "of_which_eV": {"zero-point": 0.09, "spin–orbit": -0.01}}, "anion's_vertical_detachment_energy": {"the_ion_is": "loosely held pieces", "eV": {"ωB97M-V": 1.1, "PBE0-D3(BJ)": 1.3, "r²SCAN-D4": 1.37, "B2GP-PLYP-D3(BJ)": 1.07}, "agreement": "They agree on its sign, and span 0.30 eV (27% of ωB97M-V's).", "of_which_eV": {"spin–orbit": 0.05}}, "the_extra_electron's_orbital_in_the_relaxed_anion_in_ωB97M-V": {"percent_on": {"C 2p": 64, "O 2p": 23, "beyond the free atoms' filled and partly filled shells": 13}, "rms_radius_Å": 2.4, "without_that_electron_it_is_a": "singlet"}, "notes": ["At the neutral's structure, Pt(CO)2(NMe3)⁻ isn't bound in these calculations, so no vertical affinity is given.", "Pt(CO)2(NMe3)⁻ has 1 stretched or broken Pt–N bond (4.35 Å). Without the long bond, its pieces are C2O2Pt (Hirshfeld charge -0.89) and C3H9N (Hirshfeld charge -0.11).", "A spectrum is unlikely to show the adiabatic value, since that form is so unlike the neutral, and a barrier may lie between them.", "With its dipole of 5.4 D in ωB97M-V, the neutral may hold an electron very weakly at its own structure, farther out than these bases reach."]}, "breaking": {"a_threshold_is": "The least energy that an electron has to bring, for two parts at rest in their lowest forms. An ion can appear later than that, since no barrier or rate of breaking is calculated, and attachment happens only at the molecule's resonances, which aren't calculated either. A negative threshold means that the step gives out energy. To break a bond into neutrals or an ion pair, an electron usually has to excite the molecule first, which can take several eV more than the energy given. Only the breaks that are listed were calculated, and another, such as one within a ligand or the loss of H2 or HX, may need less.", "breaks": [{"parts": [{"species": "Pt(CO)(NMe3)", "name": "carbonyl(trimethylamine)platinum", "spins": {"Pt(CO)(NMe3)": "singlet", "Pt(CO)(NMe3)⁺": "doublet"}, "in_ωB97M-V_eV": {"adiabatic ionisation energy": 7.34}, "notes": ["No form of Pt(CO)(NMe3)⁻ was found that holds its electron and lies less than 1 eV above Pt(CO)(NMe3), in ωB97X-D3(BJ) and without zero-point energy."]}, {"species": "CO", "name": "carbon monoxide", "spins": {"CO": "singlet", "CO⁺": "doublet"}, "in_ωB97M-V_eV": {"adiabatic ionisation energy": 14.21}, "notes": ["No form of CO⁻ was found that holds its electron and lies less than 1 eV above CO, in ωB97X-D3(BJ) and without zero-point energy."]}], "thresholds": [{"bond dissociation energy at 0 K": "Pt(CO)2(NMe3) → Pt(CO)(NMe3) + CO", "eV": {"ωB97M-V": 0.6, "PBE0-D3(BJ)": 0.83, "r²SCAN-D4": 0.94, "B2GP-PLYP-D3(BJ)": 0.67}, "agreement": "They agree on its sign, and span 0.34 eV (57% of ωB97M-V's).", "of_which_eV": {"zero-point": -0.04, "spin–orbit": 0.08}}, {"dissociative ionisation": "e⁻ + Pt(CO)2(NMe3) → Pt(CO)(NMe3)⁺ + CO + 2 e⁻", "eV": {"ωB97M-V": 7.95, "PBE0-D3(BJ)": 8.36, "r²SCAN-D4": 8.69, "B2GP-PLYP-D3(BJ)": 8.49}, "agreement": "They agree on its sign, and span 0.74 eV (9% of ωB97M-V's).", "of_which_eV": {"zero-point": -0.04, "spin–orbit": -0.03}, "dissociation_energy_of_Pt(CO)2(NMe3)⁺_into_these_in_ωB97M-V_eV": 0.93}, {"dissociative ionisation": "e⁻ + Pt(CO)2(NMe3) → Pt(CO)(NMe3) + CO⁺ + 2 e⁻", "eV": {"ωB97M-V": 14.82, "PBE0-D3(BJ)": 14.8, "r²SCAN-D4": 14.77, "B2GP-PLYP-D3(BJ)": 14.69}, "agreement": "They agree on its sign, and span 0.13 eV (1% of ωB97M-V's).", "of_which_eV": {"zero-point": -0.04, "spin–orbit": 0.08}, "dissociation_energy_of_Pt(CO)2(NMe3)⁺_into_these_in_ωB97M-V_eV": 7.8}]}, {"parts": [{"species": "Pt(CO)2", "name": "dicarbonylplatinum", "spins": {"Pt(CO)2": "singlet", "Pt(CO)2⁺": "doublet", "Pt(CO)2⁻": "doublet"}, "in_ωB97M-V_eV": {"adiabatic ionisation energy": 8.71, "adiabatic electron affinity": 0.83}}, {"species": "NMe3", "name": "trimethylamine", "spins": {"NMe3": "singlet", "NMe3⁺": "doublet"}, "in_ωB97M-V_eV": {"adiabatic ionisation energy": 7.72}, "notes": ["No form of NMe3⁻ was found that holds its electron and lies less than 1 eV above NMe3, in ωB97X-D3(BJ) and without zero-point energy."]}], "thresholds": [{"bond dissociation energy at 0 K": "Pt(CO)2(NMe3) → Pt(CO)2 + NMe3", "eV": {"ωB97M-V": 0.61, "PBE0-D3(BJ)": 0.65, "r²SCAN-D4": 0.77, "B2GP-PLYP-D3(BJ)": 0.77}, "agreement": "They agree on its sign, and span 0.16 eV (26% of ωB97M-V's).", "of_which_eV": {"zero-point": -0.07, "spin–orbit": 0.11}}, {"dissociative ionisation": "e⁻ + Pt(CO)2(NMe3) → Pt(CO)2⁺ + NMe3 + 2 e⁻", "eV": {"ωB97M-V": 9.32, "PBE0-D3(BJ)": 9.66, "r²SCAN-D4": 10.07, "B2GP-PLYP-D3(BJ)": 9.94}, "agreement": "They agree on its sign, and span 0.75 eV (8% of ωB97M-V's).", "of_which_eV": {"zero-point": -0.05, "spin–orbit": 0.04}, "dissociation_energy_of_Pt(CO)2(NMe3)⁺_into_these_in_ωB97M-V_eV": 2.3}, {"dissociative ionisation": "e⁻ + Pt(CO)2(NMe3) → Pt(CO)2 + NMe3⁺ + 2 e⁻", "eV": {"ωB97M-V": 8.34, "PBE0-D3(BJ)": 8.21, "r²SCAN-D4": 8.24, "B2GP-PLYP-D3(BJ)": 8.47}, "agreement": "They agree on its sign, and span 0.26 eV (3% of ωB97M-V's).", "of_which_eV": {"zero-point": -0.12, "spin–orbit": 0.11}, "dissociation_energy_of_Pt(CO)2(NMe3)⁺_into_these_in_ωB97M-V_eV": 1.32}, {"dissociative attachment": "e⁻ + Pt(CO)2(NMe3) → Pt(CO)2⁻ + NMe3", "eV": {"ωB97M-V": -0.21, "PBE0-D3(BJ)": -0.41, "r²SCAN-D4": -0.41, "B2GP-PLYP-D3(BJ)": -0.11}, "agreement": "They agree on its sign, and span 0.30 eV (143% of ωB97M-V's).", "of_which_eV": {"zero-point": -0.09, "spin–orbit": 0.04}, "dissociation_energy_of_Pt(CO)2(NMe3)⁻_into_these_in_ωB97M-V_eV": 0.25}, {"ion pair": "e⁻ + Pt(CO)2(NMe3) → Pt(CO)2⁻ + NMe3⁺ + e⁻", "eV": {"ωB97M-V": 7.51, "PBE0-D3(BJ)": 7.15, "r²SCAN-D4": 7.05, "B2GP-PLYP-D3(BJ)": 7.59}, "agreement": "They agree on its sign, and span 0.54 eV (7% of ωB97M-V's).", "of_which_eV": {"zero-point": -0.13, "spin–orbit": 0.04}}]}], "notes": ["In ωB97M-V the lowest dissociative ionisation here is e⁻ + Pt(CO)2(NMe3) → Pt(CO)(NMe3)⁺ + CO + 2 e⁻, at 7.95 eV. Another is lower in PBE0-D3(BJ), r²SCAN-D4 and B2GP-PLYP-D3(BJ)."]}, "structures": [{"species": "Pt(CO)2(NMe3)", "spin": "singlet", "in_ωB97X-D3(BJ)": {"parts": [{"part": "Pt", "count": 1, "Hirshfeld_charge_e": 0.07}, {"part": "CO", "count": 2, "distances_Å": {"Pt–C": 1.891}, "Hirshfeld_charge_e": -0.12}, {"part": "NMe3", "count": 1, "distances_Å": {"Pt–N": 2.321}, "Hirshfeld_charge_e": 0.16}], "angles_degrees": {"C–Pt–C": [129], "C–Pt–N": [116]}, "zero_point_energy_eV": 3.791, "atoms_Å": "Pt 0.000 0.000 0.000; C 0.433 1.345 1.256; O 0.836 2.110 2.010; C 1.146 -1.264 -0.813; O 1.948 -1.972 -1.227; C -2.366 -0.724 -1.943; N -2.236 -0.116 -0.611; C -2.914 -0.949 0.392; C -2.818 1.233 -0.625; H -1.813 -0.122 -2.676; H -3.429 -0.783 -2.251; H -1.938 -1.735 -1.928; H -2.800 -0.493 1.385; H -3.993 -1.051 0.162; H -2.456 -1.947 0.411; H -2.267 1.863 -1.337; H -3.885 1.203 -0.921; H -2.733 1.681 0.374"}}, {"species": "Pt(CO)2(NMe3)⁺", "spin": "doublet", "⟨S²⟩_in_ωB97M-V": 0.75, "starts_relaxed": {"by the learned potential": 22, "by DFT": 3}, "in_ωB97X-D3(BJ)": {"parts": [{"part": "Pt", "count": 1, "Hirshfeld_charge_e": 0.32, "Hirshfeld_spin": 0.69}, {"part": "CO", "count": 1, "distances_Å": {"Pt–C": 1.932}, "Hirshfeld_charge_e": 0.13, "Hirshfeld_spin": 0.1}, {"part": "CO", "count": 1, "distances_Å": {"Pt–C": 1.988}, "Hirshfeld_charge_e": 0.15, "Hirshfeld_spin": 0.11}, {"part": "NMe3", "count": 1, "distances_Å": {"Pt–N": 2.124}, "Hirshfeld_charge_e": 0.4, "Hirshfeld_spin": 0.1}], "angles_degrees": {"C–Pt–C": [99], "C–Pt–N": [98, 163]}, "zero_point_energy_eV": 3.81, "atoms_Å": "Pt 0.000 0.000 0.000; C 0.107 1.833 0.600; O 0.153 2.892 0.986; C -0.765 -0.810 1.647; O -1.193 -1.156 2.630; C 0.993 -2.780 -0.532; N 0.123 -1.764 -1.177; C -1.226 -2.338 -1.416; C 0.723 -1.356 -2.477; H 1.102 -3.654 -1.194; H 0.544 -3.103 0.416; H 1.984 -2.348 -0.336; H -1.666 -2.658 -0.463; H -1.148 -3.209 -2.086; H -1.873 -1.581 -1.879; H 0.081 -0.606 -2.960; H 0.813 -2.231 -3.141; H 1.722 -0.932 -2.305"}}, {"species": "Pt(CO)2(NMe3)⁻", "spin": "doublet", "⟨S²⟩_in_ωB97M-V": 0.77, "starts_relaxed": {"by the learned potential": 18, "by DFT": 2}, "in_ωB97X-D3(BJ)": {"parts": [{"part": "Pt", "count": 1, "Hirshfeld_charge_e": -0.22, "Hirshfeld_spin": 0.15}, {"part": "CO", "count": 2, "distances_Å": {"Pt–C": 1.889}, "Hirshfeld_charge_e": -0.34, "Hirshfeld_spin": 0.41}, {"part": "NMe3", "count": 1, "distances_Å": {"Pt–N": 4.354}, "Hirshfeld_charge_e": -0.11, "Hirshfeld_spin": 0.03}], "angles_degrees": {"C–Pt–C": [180], "C–Pt–N": [84, 96]}, "zero_point_energy_eV": 3.703, "atoms_Å": "Pt 0.000 0.000 0.000; C 0.634 1.482 0.985; O 1.026 2.399 1.597; C -0.627 -1.487 -0.985; O -1.026 -2.402 -1.598; C -3.489 1.117 -1.163; N -4.203 1.133 0.105; C -3.713 0.090 0.993; C -5.633 1.033 -0.091; H -3.807 1.972 -1.783; H -3.671 0.181 -1.739; H -2.404 1.188 -0.987; H -4.190 0.187 1.983; H -3.924 -0.931 0.602; H -2.621 0.176 1.111; H -5.988 1.861 -0.726; H -5.935 0.075 -0.579; H -6.155 1.097 0.878"}}], "notes_on_the_results": {"doubts": ["ωB97M-V lies 0.41 eV outside the other functionals' range for e⁻ + Pt(CO)2(NMe3) → Pt(CO)(NMe3)⁺ + CO + 2 e⁻ (and over 0.3 eV for 1 more threshold), so the main value is unsure. In smaller compounds of transition metals where it did so, CCSD(T) usually lay towards the others."]}, "run_times": ["ωB97X-D3(BJ) relaxations of a neutral species, with its vibrations, and its single points in four functionals and with spin–orbit coupling, and its ions at that structure, its Hartree–Fock orbitals and its dipole in small fields, in PySCF, 2 runs (16 to 18 atoms): 681 to 1,099 s each on 8 vCPUs (AMD EPYC).", "search over the ions' shapes, conformers and spins, with the learned potential OrbMol-v2, 4 runs (5 to 18 atoms): 21 to 85 s each on 4 vCPUs (AMD EPYC).", "ωB97X-D3(BJ) relaxations of a cation, with its vibrations, and its single points in four functionals and with spin–orbit coupling, in PySCF, 2 runs (16 to 18 atoms): 815 to 1,336 s each on 8 vCPUs (AMD EPYC, Intel Xeon).", "ωB97X-D3(BJ) relaxations of an anion, with its vibrations, and its single points in four functionals and with spin–orbit coupling, in PySCF (18 atoms): 1,877 s on 8 vCPUs (AMD EPYC).", "search over shapes, conformers and spins, with the learned potential OrbMol-v2 (16 atoms): 34 s on 4 vCPUs (AMD EPYC).", "ωB97X-D3(BJ) relaxations of an anion, in PySCF (16 atoms): 200 s on 8 vCPUs (Intel Xeon).", "ωB97X-D3(BJ) relaxations of a neutral species, with its vibrations, and its single points in four functionals and with spin–orbit coupling, and its ions at that structure, its Hartree–Fock orbitals and its dipole in small fields, in PySCF, 3 runs (2 to 13 atoms): 21 to 701 s each on 4 vCPUs (AMD EPYC).", "ωB97X-D3(BJ) relaxations of a cation, with its vibrations, and its single points in four functionals and with spin–orbit coupling, in PySCF, 3 runs (2 to 13 atoms): 26 to 371 s each on 4 vCPUs (AMD EPYC, Intel Xeon).", "ωB97X-D3(BJ) relaxations of an anion, in PySCF, 2 runs (2 to 13 atoms): 14 to 129 s each on 4 vCPUs (AMD EPYC).", "ωB97X-D3(BJ) relaxations of an anion, with its vibrations, and its single points in four functionals and with spin–orbit coupling, in PySCF (5 atoms): 632 s on 4 vCPUs (Intel Xeon)."]}